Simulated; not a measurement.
{"formula": "Ti2Sn3O10", "space_group": "Cmm2", "property": "large polarons", "method": {"name": "r²SCAN, by Fröhlich's model and Feynman's solution of it, from the band masses, the Born charges and the vibrations at Γ", "program": "dft", "known_error": "In our tests on six simple semiconductors and halides, the electrons' coupling lay within 20% of the value that follows from measurements in five (listed by Devreese, arXiv:cond-mat/0004497) and was half of it in CuCl (whose measured phonon we took from memory), and holes, edges of d or f bands and compounds of Pb, Bi or Po weren't tested."}, "notes": ["Spin–orbit coupling is left out. Where an edge is made of the levels of Sn, other than s levels, it can change that carrier's mass severalfold, and the other values change with the mass.", "Masses are in electron masses, at the polar phonons' energy from each band edge, and α is the Fröhlich coupling. The model leaves out short-range forces, which can trap a carrier whatever its α.", "The remaining notes are on the crystal's structure and ground state.", "The gap in r²SCAN is typically 20 to 30% too narrow, by our tests."], "caution": "Some of these results are doubtful; see the notes after them.", "values": {"electron_frohlich_coupling": 3.78, "electron_polaron_binding_meV": 251, "electron_polaron_mass_m_e": 5.1, "hole_frohlich_coupling": 4.23, "hole_polaron_binding_meV": 284, "hole_polaron_mass_m_e": 7.5, "mean_longitudinal_polar_phonon_meV": 63}, "structure": {"cell": {"a": 6.634, "b": 6.643, "c": 15.552}, "sites": [["Ti", "2a", 0, 0, 0], ["Ti", "2a", 0, 0, 0.1942], ["Ti", "2a", 0, 0, 0.5923], ["Ti", "2b", 0, 0.5, 0.4989], ["Sn", "2a", 0, 0, 0.3975], ["Sn", "2a", 0, 0, 0.7962], ["Sn", "2b", 0, 0.5, 0.0977], ["Sn", "2b", 0, 0.5, 0.2973], ["Sn", "2b", 0, 0.5, 0.692], ["Sn", "2b", 0, 0.5, 0.8984], ["O", "4d", 0.297, 0, 0.1965], ["O", "4d", 0.2971, 0, 0.9987], ["O", "4d", 0.3008, 0, 0.5899], ["O", "4d", 0.3058, 0, 0.7954], ["O", "4d", 0.3085, 0, 0.4012], ["O", "4e", 0, 0.1869, 0.0973], ["O", "4e", 0, 0.1912, 0.2928], ["O", "4e", 0, 0.191, 0.6906], ["O", "4e", 0, 0.1909, 0.9018], ["O", "4e", 0, 0.1989, 0.5008]], "relaxed_in": "r²SCAN", "starting_structure": "a calculated one from the Materials Project"}, "ground_state": {"method": "r²SCAN", "program": "dft", "energy_above_hull_meV_per_atom": 32, "magnetic_order": "none"}, "notes_on_the_results": {"notes": ["ε∞ is 5.03 and ε₀ is 88.8, and 1/ε∞ − 1/ε₀, as a mean over directions, is 0.184. The longitudinal polar modes that screen most lie between 23 and 96 meV. One mean stands for them only roughly.", "Electrons, at Γ: the conductivity mass is 2.1, and α uses ⟨√m⟩² = 1.7. Summed over the polar modes, α is 3.78, and with a mean phonon of 63 meV the length √(ħ/2mω) is 5.9 Å. The polaron is bound by 251 meV, and its mass is 5.1. So heavy a carrier, with so short a length, may really be a small polaron, which this model doesn't describe.", "Holes, at Γ: the conductivity mass is 2.4, and α uses ⟨√m⟩² = 2.2. Summed over the polar modes, α is 4.23, and with a mean phonon of 63 meV the length √(ħ/2mω) is 5.2 Å. The polaron is bound by 284 meV, and its mass is 7.5. With the band's anisotropy, the coupling adds to the polaron's mass, to first order, as α = 4.75 would in a round band. By direction and band, the masses run from about 1.6 to 5.0 or more, so one mass stands for them only roughly. So heavy a carrier, with so short a length, may really be a small polaron, which this model doesn't describe.", "Each band within 0.12 eV of an edge is calculated out to 0.4 Å⁻¹ from it, and interpolated smoothly between the calculated directions. The conductivity mass is from the carriers' mean squared speed in those bands, by Boltzmann's weights. Their kT is set to two fifths of the phonons' energy, so that a parabolic band's current would be carried at that energy.", "For the coupling and the range of masses, a band is taken as a parabola in each direction, which understates α and the polaron's mass where it flattens further out. Where it doesn't reach the phonons' energy, the parabola is fitted where it comes nearest to that, and is rough. In the coupling, a split-off band counts by its Boltzmann factor at 300 K, or is left out if it's over 0.04 eV away and flat in some direction. A polaron's mass is the conductivity mass times the factor that Feynman's whole solution gives for the ellipsoid that best fits its band."]}, "run_times": {"this_property": ["r²SCAN DFPT Γ-point phonons, permittivity and Born charges with their ground state (30 atoms, 50 k-points, further k-points of its own for the field's response): 2.7 min on 16 vCPUs (AMD EPYC).", "r²SCAN DFPT Γ-point phonons with their ground state (30 atoms, 196 k-points): 5.3 min on 16 vCPUs (AMD EPYC).", "r²SCAN single point with band energies (30 atoms, 32 k-points, bands at 56 k-points): 16 s on 16 vCPUs (AMD EPYC).", "Together these used 2.2 vCPU-hours."]}}